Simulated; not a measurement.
{"formula": "HgSnSe", "space_group": "P3m1", "property": "plasma frequency and Fermi velocity", "method": {"name": "r²SCAN+rVV10", "program": "The DFT code and BoltzTraP2 26.3.1", "known_error": "In our tests on 28 metals, its plasma frequencies missed the measured ones by 13% in the median and were mostly too high, most of all in the magnets Fe and FeSn, at 1.7 and 2.6 times the measured."}, "notes": ["BoltzTraP2 interpolated the bands from 724 irreducible k-points. The sums over the Fermi surface are at 300 K, without spin–orbit coupling. The plasma frequency is Drude's, unscreened. All electrons are taken to have one mean free path λ, which isn't calculated. Correlations that make electrons heavier are left out."], "caution": "Some of these results are doubtful; see the notes after them.", "values": {"plasma_frequency_eV": 1.41, "rms_fermi_velocity_1e5_m_per_s": 3.87, "resistivity_times_mean_free_path_1e-16_ohm_m2": 107, "lowest_plasma_frequency_eV": 1.31, "highest_plasma_frequency_eV": 1.59, "resistivity_times_mean_free_path_along_best_axis_1e-16_ohm_m2": 95.6, "resistivity_times_mean_free_path_along_worst_axis_1e-16_ohm_m2": 114}, "structure": {"cell": {"a": 4.23, "c": 5.324}, "sites": [["Hg", "1a", 0, 0, 0], ["Sn", "1b", "1/3", "2/3", 0.3514], ["Se", "1c", "2/3", "1/3", 0.6195]], "relaxed_in": "r²SCAN+rVV10", "starting_structure": "a calculated one from the Alexandria database"}, "ground_state": {"method": "r²SCAN+rVV10", "program": "dft", "energy_above_hull_meV_per_atom": 82, "magnetic_order": "none"}, "notes_on_the_results": {"notes": ["The plasma frequency is 1.31 eV in the ab plane and 1.59 along c, with a root mean square of 1.41.", "The resistivity times λ is 114 × 10⁻¹⁶ Ω m² in the ab plane and 95.6 along c, with a harmonic mean of 107.", "In this method it has few carriers, whose number rests on a slight overlap of the bands, so these figures are only rough.", "The remaining notes are on the crystal's structure and ground state.", "Another structure of this formula, one from Alexandria in space group Cmme, lies 39 meV per atom below the crystal.", "The ground state's bands, in r²SCAN+rVV10, touch or overlap only slightly, and that functional can close a real gap.", "Spin–orbit coupling takes the ground state's density of states at the Fermi level from 0.13 to 0.15 per eV per atom."]}, "run_times": {"this_property": ["r²SCAN+rVV10 single point with band energies, 4 runs (3 atoms, 486 k-points): from 12 s (bands at 101 k-points) to 17 s (bands at 320 k-points) on 4 vCPUs (AMD EPYC), summing to 60 s.", "r²SCAN+rVV10 single point with band energies (3 atoms, 486 k-points, bands at 724 k-points): 9 s on 16 vCPUs (AMD EPYC).", "BoltzTraP2, band interpolation and Boltzmann transport, 3 runs (3 atoms, 2 bands): from 5 s (101 irreducible k-points) to 7 s (724 irreducible k-points) on 4 vCPUs (Intel Xeon), summing to 18 s.", "Together these used 7.6 vCPU-minutes."]}}